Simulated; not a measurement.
{"fragment": "CH2CHCH", "formula": "C3H4", "face": "Rh(111)", "about": "Part of a network of reactions for the thermal atomic layer deposition of Rh on itself. The slab was cut from the crystal at rev-vdW-DF2's lattice (a = 3.811 Å), and is 6.6 Å thick, with its lowest 50% of atoms held. In rev-vdW-DF2's tests of this slab with Cl, CO and an adatom, a finer k-mesh than the energies' moved an energy of adsorption by up to 0.01 eV (0.6%), a wider cell (where the site was the same) by 0.04 eV (2.1%), and more held layers by 0.06 eV (3.0%), where the percentages are of those energies' mean size. The clean slab has no moment in rev-vdW-DF2, but r²SCAN+rVV10 has a magnetic state that is 3 meV an atom lower, which isn't used.", "method": "Plane-wave PAW DFT. rev-vdW-DF2 made the structures and vibrations, from starts that learned potentials proposed, and r²SCAN+rVV10, optB88-vdW and RPBE are single points on those structures. optB88-vdW is close kin to rev-vdW-DF2, so their agreement shows little, and RPBE has no dispersion, so it binds large fragments too weakly. A star marks what is adsorbed. Each fragment is alone in its cell on a clean face, where a film that grows is crowded and rough. Energies are electronic, with no zero-point energy unless they say so. The slab is Rh64, with its lowest 32 atoms held, in a cell of 1.01 nm² by 22.5 Å, with a dipole correction. Its k-mesh is 2×2 shifted for structures and 3×3 shifted for energies, which are extrapolated from a Gaussian smearing of 0.2 eV. Each energy had a search for lower electronic states. rev-vdW-DF2's also tested for a magnet, and the other methods have spin only where it found one. Free molecules and solids were relaxed in rev-vdW-DF2 too, in cells and meshes of their own, and each method has one cutoff for them and the slab. Atoms count as bonded within 1.22 times the sum of their covalent radii plus 0.1 Å, and hollows of different stacking aren't told apart. Wavenumbers are with the slab held still, so by the reduced mass the stretch of a bond to one of its atoms is too low, by up to about half where that atom is much the lighter.", "search": "The learned potential PET-MAD relaxed 48 starts, which were made by docking it at random sites. It then tried 32 changes to the lowest. Another learned potential relaxed 96 more starts. DFT relaxed 2 of the proposed structures.", "known_errors": ["Against 9 binding energies of H, O and small molecules on Ru, Rh and Ir, derived from measurements, the mean absolute error was 0.33 eV (29% of the mean size) in rev-vdW-DF2, 0.49 (43%) in r²SCAN+rVV10, 0.33 (29%) in optB88-vdW and 0.29 (25%) in RPBE. In rev-vdW-DF2, all of them were too strong. RPBE's error is mostly that of NH₃ and two alkanes, which it binds too weakly or not at all. In rev-vdW-DF2, 7 differences between them of over 0.2 eV (0.61 on average) were 25% off, and 100% had the right sign. So rev-vdW-DF2 missed our pass mark (0.2 eV and 25%, with differences under 50% off and 85% right in sign). Trends between faces are barely tested. No measured case had a halogen, a precursor or a large ligand, or was on Mo or a compound.", "A random 75 early fragments were searched again, about three times as hard and from another seed. In rev-vdW-DF2 that found a state over 0.1 eV lower (3% of a mean formation energy) in 6 of them, by at most 0.8 eV. The larger ones among them had had about 50 to 65 starts on PET-MAD, where later ones have 112."], "formation_energy_eV": {"reaction": "3 CH4(g) → CH2CHCH* + 4 H2(g)", "rev-vdW-DF2": 2.27, "r²SCAN+rVV10": 2.42, "optB88-vdW": 2.33, "RPBE": 3.5, "range": "1.23 eV, 47% of their mean size (0.15 eV without RPBE)", "signs": "agree"}, "in_rev-vdW-DF2": {"bonded": "C to 2 Rh; C to 1 Rh (×2)", "bonds_to_the_slab_Å": {"C1–Rh(s)": [2.03, 2.07], "C3–Rh(s)": [2.18], "C5–Rh(s)": [2.16]}, "own_bonds_Å": {"C1–H2": 1.1, "C1–C3": 1.46, "C3–H4": 1.1, "C3–C5": 1.43, "C5–H6": 1.09, "C5–H7": 1.1}, "bader_charge_e": -0.2, "bader_charges_e": {"C1": -0.23, "H2": 0.06, "C3": -0.07, "H4": 0.05, "C5": -0.11, "H6": 0.05, "H7": 0.04}, "work_function_eV": {"clean": 5.43, "with_it": 4.86}, "d_band_centre_of_the_bonded_atoms_when_clean_eV": -1.77, "largest_move_of_a_slab_atom_Å": 0.17, "wavenumbers_cm-1": "94 157 271 338 405 490 536 632 734 840 916 923 1013 1108 1171 1325 1406 2928 2947 2993 3076", "poses_and_their_eV_above_it_on_the_structures_mesh": [["C to 2 Rh; C to 1 Rh (×2)", 0.0], ["C to 3 Rh; C to 1 Rh (×2)", 0.02]], "structure_Å": "C1 0.00 0.00 1.64; H2 0.08 -0.83 2.36; C3 0.23 1.36 2.12; H4 1.19 1.56 2.62; C5 -0.77 2.38 2.17; H6 -0.54 3.31 2.69; H7 -1.82 2.07 2.23; Rh(s) 1.36 -0.13 0.09; Rh(s) -1.32 -0.13 0.10; Rh(s) 0.02 2.29 0.16"}, "run_times": ["a search for a fragment's poses with the learned potential PET-MAD (71 atoms): 158 s on 16 vCPUs (AMD EPYC).", "relaxations with a learned potential, and not DFT (71 atoms): 9 s on one shared H100.", "rev-vdW-DF2 relaxation of a slab, 3 runs (64 to 71 atoms): 27 to 75 s each on 16 vCPUs (AMD EPYC).", "rev-vdW-DF2 single point on a slab, with a search for lower electronic states, 4 runs (64 to 71 atoms): 21 to 254 s each on 16 vCPUs (AMD EPYC).", "r²SCAN+rVV10 single point on a slab, with a search for lower electronic states, 2 runs (64 to 71 atoms): 103 to 110 s each on 16 vCPUs (AMD EPYC).", "optB88-vdW single point on a slab, with a search for lower electronic states, 2 runs (64 to 71 atoms): 43 to 62 s each on 16 vCPUs (AMD EPYC).", "RPBE single point on a slab, with a search for lower electronic states, 2 runs (64 to 71 atoms): 26 to 40 s each on 16 vCPUs (AMD EPYC).", "rev-vdW-DF2 force constants of an adsorbate by finite differences in the DFT code, 2 runs (71 atoms): 217 to 264 s each on 16 vCPUs (AMD EPYC)."]}